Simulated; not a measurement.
{"formula": "RuIn3", "space_group": "P4_2/mnm", "property": "surface energy and band edges", "of": {"face": "(0 0 1)", "terminations": ["half a plane of In, with In at 0.20 Å beneath it as cut", "half a plane of In, with RuIn at 1.73 Å beneath it as cut"]}, "method": {"name": "r²SCAN on a slab", "program": "dft", "known_error": "In our r²SCAN tests on ten faces, ionisation energies were 0.8 eV too low on average and up to 1.7 (MgO and ZnO), and seven faces' affinities 0.4 eV off on average and up to 1.2; the surface energy is untested."}, "notes": ["The band edges given are the crystal's own.", "The surface stress is rough: in our test on one face of a metal, it went from 0.8 to 1.9 N/m with the mesh and the thickness.", "The cut leaves half of one plane on each side, and a face that ends in a whole plane can have very different values.", "The cut breaks 18.3 In–In (3.17 to 3.45 Å) and 10.1 Ru–In (2.69 to 2.78 Å) bonds per nm², for the two new faces together.", "The slab's two sides differ, so its energy and stress are their means, and any pair of numbers is in the order of the terminations.", "The slab is bare and stoichiometric. A learned potential (PET-OMat) chose its cut and starting positions, from which r²SCAN relaxed it, with its middle held. A reconstruction may have been missed.", "The remaining notes are on the crystal's structure and ground state.", "In an intermetallic compound, boride, carbide or silicide of a transition metal, the gap in r²SCAN can be too wide as well as too narrow."], "caution": "Some of these results are doubtful; see the notes after them.", "structure": {"cell": {"a": 7.022, "c": 7.297}, "sites": [["Ru", "4f", 0.156, 0.156, 0], ["In", "4c", 0, 0.5, 0], ["In", "8j", 0.3448, 0.3448, 0.2636]], "relaxed_in": "r²SCAN", "starting_structure": "a calculated one from the Materials Project", "slab": {"atoms": 96, "thickness_A": 21.9, "surface_cell": {"a": 7.02, "b": 14.04, "gamma": 90.0}}}, "values": {"mean_surface_energy_J_per_m2": 1.32, "ionisation_energy_eV": [4.05, 4.4], "electron_affinity_eV": [3.66, 4.01], "work_function_eV": [4.03, 4.38], "mean_tensile_surface_stress_averaged_over_directions_N_per_m": 0.6, "outer_atoms_move_out_from_slab_middle_A": [{"In": -0.28}, {"In": -0.12}]}, "ground_state": {"method": "r²SCAN", "program": "dft", "energy_above_hull_meV_per_atom": 0, "magnetic_order": "none"}, "notes_on_the_results": {"notes": ["The slab has no gap, because its faces have states of their own or charge passes between them. Moments or a larger reconstruction could open a gap and lower the energy.", "A calculation of the band edges in HSE06 failed.", "Another cut of this face gives 1.29 J/m², as the mean of its two sides.", "The remaining notes are on the crystal's structure and ground state.", "The crystal's relaxation began in space group P-4n2 with 16 atoms in the primitive cell, and ended within 0.03 Å of the higher symmetry of space group P4_2/mnm."]}, "run_times": {"this_property": ["The learned potential PET-OMat, first guess at the structure, which DFT may not use (16 atoms): 9 s on 4 vCPUs (AMD EPYC).", "The learned potential PET-OMat, screening and relaxations of candidate slabs, 3 runs (at most 128 atoms): from 63 s (1 face) to 7.2 min (13 faces) on 16 vCPUs (AMD EPYC), summing to 9.9 min.", "r²SCAN single point, 30 runs: from 16 s (32 atoms, 40 k-points) to 8.7 min (160 atoms, 24 k-points, cell with vacuum) on 16 vCPUs, summing to 64 min.", "r²SCAN single point, 6 runs: from 18 s (16 atoms, 80 k-points) to 52 s (32 atoms, 54 k-points) on 4 vCPUs (AMD EPYC), summing to 3.0 min.", "r²SCAN relaxation in a fixed cell, 18 runs (cell with vacuum): from 35 s (32 atoms, 36 k-points, 4 steps) to 9.4 min (160 atoms, 12 k-points, 6 steps) on 16 vCPUs (AMD EPYC), summing to 50 min.", "HSE06 single point with band energies (16 atoms, 54 k-points, bands at 7 k-points): 59 s on 16 vCPUs (AMD EPYC).", "r²SCAN single point with band energies (16 atoms, 54 k-points, bands at 1 k-point): 13 s on 4 vCPUs (AMD EPYC).", "r²SCAN single point with band energies (160 atoms, 24 k-points, bands at 12 k-points, cell with vacuum): 13 min on 16 vCPUs (AMD EPYC).", "HSE06 single point, 3 runs (9 k-points, cell with vacuum): from 10 min (32 atoms) to 2.0 h (48 atoms) on 16 vCPUs (AMD EPYC), summing to 2.4 h.", "HSE06 single point (64 atoms, 6 k-points, cell with vacuum): 1.8 h on 32 vCPUs (AMD EPYC).", "HSE06 single point, unfinished (64 atoms, 6 k-points, cell with vacuum): 5.0 h on 32 vCPUs (Intel Xeon).", "Together these used 294 vCPU-hours.", "These runs were for 6 cuts of its faces together."]}}